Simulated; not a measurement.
{"material": "LaPt₂ on Si(111)", "family": "metallic compounds on silicon and germanium", "design": {"semiconductor": "Si", "face": "(111)", "contact": "LaPt2"}, "name": "LaPt₂ on Si(111)", "semiconductor": "Si", "semiconductor_face": "(111)", "contact": "LaPt2", "contact_structure": "relaxed from COD 1523578", "contact_space_group": "Fd-3m", "spin": "none, so any magnetic order is left out", "terminating_element": null, "segregated_element": null, "method": "Periodic cells of alternating semiconductor and contact, each with two interfaces and its own orientation of the contact, which takes the strain. The learned potential PET-MAD chose each cell's endings and arrangement. Our DFT code then relaxed all but the semiconductor's middle in r²SCAN (PAW, 480 eV). A barrier joins r²SCAN's Fermi level to the bulk's HSE06 band edges through the electrostatic potential in that middle, with spin–orbit coupling in the valence edge. It and the interface energy are means of the cell's two interfaces. The interface energy is against the bulk semiconductor and the strained contact, whose strain energy is the learned potential's, at the chemical potentials given, which are in the middle of any range that is left free, and against the pure element for any added atoms. That with no reservoir has each cell at the potentials that favour it least, of those that the two crystals allow. A relaxation has settled once its forces are under 0.12 eV/Å and the next step promises under 0.03 eV, or once they are under 0.35 eV/Å and two steps have gained under 0.03 eV.", "check_against_measurements": {"summary": "This method failed its comparison with measurements on such contacts. Against published barriers of 12 compound contacts on Si and Ge, half of them sputtered nitrides and most with one reading, it was 0.30 eV off (root mean square). The difference between two contacts was 0.36 eV off, which is worse than the 0.26 eV of predicting none, and had the right sign in only 7 of 18 pairs that differ by 0.2 eV or more. Three of the nitrides, including the worst miss, had an amorphous layer at the interface, which the calculation lacks, but it fails without them too. SiGe and interface energies are unchecked. So these values are this method's, and aren't known to be a real contact's.", "properties": {}}, "notes": ["every interface is clean and at 0 K; the search lets the outer 3 to 4 Å of each crystal mix, which for a reactive metal can take up most or all of the contact, as that may be only 11 Å thick", "the search is short and can miss the lowest arrangement, and the barriers have no image lowering or band bending", "the k-mesh is shifted to leave out the zone's centre, so states at a band's very edge aren't sampled; a negative barrier means that the Fermi level lies in the band, and its size is rough", "VASP supplied the band edges' small steps from the k-mesh to the true extrema, and the spin–orbit shift"], "caution": "Some of these results are doubtful; see the notes after them.", "electron_barrier_eV": 0.68, "hole_barrier_eV": 0.44, "hse06_band_gap_eV": 1.12, "interface_energy_J_per_m2": -0.19, "interface_energy_with_no_reservoir_J_per_m2": 0.44, "values_are": "means over the cells", "cells_without_a_result": 0, "barrier_standard_error_eV": 0.08, "barrier_standard_error_is": "from the 0.14 eV by which such a contact's cells usually scatter", "chemical_potentials_against_the_elements_eV": {"Si": 0.0, "La": -1.74, "Pt": -0.87}, "cells": [{"contact_face": "(111)", "contact_strains_percent": [6.2, 6.2], "area_angstrom2": 89.7, "formula": "La19Pt45Si110", "electron_barrier_eV": 0.63, "hole_barrier_eV": 0.49, "interface_energy_J_per_m2": -0.4, "rough_electron_barriers_at_the_semiconductors_upper_and_lower_faces_from_the_field_in_its_middle_eV": [0.56, 0.7], "k_mesh": [4, 4, 1], "largest_force_eV_per_angstrom": 0.094, "relaxation_settled": true, "thickest_mixed_layer_angstrom": 3.0, "contact_atoms": 64, "contact_atoms_over_3.6_angstrom_from_the_semiconductors": 27, "structure_from_the_learned_potential": {"lattice_angstrom": [[-1.923, 9.993, 0.0], [-7.693, -6.662, 0.0], [1.282, 2.488, 38.691]], "species": ["La", "La", "La", "Pt", "Pt", "Pt", "La", "La", "La", "Si", "Si", "Si", "Si", "Si", "Si", "Pt", "Pt", "Pt", "Pt", "Pt", "Pt", "Pt", "Si", "Si", "Si", "Pt", "Si", "Si", "Si", "Si", "Si", "Si", "Si", "Si", "Si", "Si", "Si", "Si", "Si", "Si", "Si", "Si", "Si", "Si", "Si", "Si", "Si", "Si", "Si", "Si", "Si", "Si", "Si", "Si", "Si", "Si", "Si", "Si", "Si", "Si", "Si", "Si", "Si", "Si", "Si", "Si", "Si", "Si", "Si", "Si", "Si", "Si", "Si", "Si", "Si", "Si", "Si", "Si", "Si", "Si", "Si", "Si", "Si", "Si", "Si", "Si", "Si", "Si", "Si", "Si", "Si", "Si", "Si", "Si", "Si", "Si", "Si", "Si", "Si", "Si", "Si", "Si", "Si", "Si", "Si", "Si", "Si", "Si", "Si", "Si", "Si", "Si", "Si", "Si", "Si", "Si", "Si", "Si", "Si", "Pt", "La", "Pt", "Pt", "Pt", "Si", "Pt", "Pt", "Si", "Si", "Pt", "Si", "Pt", "Si", "Si", "Si", "Pt", "Si", "Pt", "La", "La", "La", "Pt", "Pt", "Pt", "La", "La", "La", "Pt", "Pt", "Pt", "Pt", "Pt", "Pt", "Pt", "Pt", "Pt", "La", "La", "La", "Pt", "Pt", "Pt", "La", "La", "La", "Pt", "Pt", "Pt", "Pt", "Pt", "Pt", "Pt", "Pt", "Pt"], "cartesian_positions_angstrom": [[-1.048, 5.345, -15.219], [-3.191, 0.241, -14.979], [-6.997, 4.268, -14.939], [-4.367, 6.84, -14.47], [-6.3, 1.038, -14.408], [-8.033, -4.429, -14.067], [-1.979, 8.63, -14.01], [-5.336, -2.317, -13.766], [-3.8, 3.639, -13.619], [-7.75, 0.006, -12.698], [-1.492, 0.942, -12.418], [-8.181, -2.693, -12.283], [-6.72, -5.416, -12.171], [-5.467, 0.874, -12.224], [-4.532, 6.41, -12.229], [-2.632, -1.18, -12.089], [-7.267, 2.416, -11.972], [-2.157, 5.709, -11.829], [-6.326, 5.018, -11.819], [-6.298, -1.286, -11.28], [-3.478, 1.651, -11.324], [-2.079, 9.556, -10.69], [-5.324, 3.219, -10.617], [-5.991, -3.55, -10.539], [-2.633, 3.792, -10.535], [-0.708, 2.299, -10.53], [-8.432, 0.876, -10.491], [-4.212, -0.579, -10.48], [-3.259, 7.468, -10.432], [-1.935, 9.974, -8.366], [-7.737, 0.089, -8.318], [-1.849, 3.316, -8.309], [-5.706, 3.327, -8.275], [-3.795, 6.72, -8.247], [-3.871, -0.044, -8.224], [-5.763, -3.389, -8.216], [-3.792, 4.46, -7.496], [-1.912, 1.084, -7.494], [-7.668, -2.168, -7.502], [-5.775, 1.115, -7.476], [-7.696, 4.381, -7.48], [-3.838, -2.26, -7.45], [-1.921, 7.824, -7.384], [-7.693, -2.221, -5.104], [-1.923, 7.773, -5.104], [-5.77, 1.11, -5.104], [-7.693, 4.442, -5.104], [-1.923, 1.11, -5.104], [-3.846, 4.442, -5.104], [-3.846, -2.221, -5.104], [-5.77, -1.11, -4.318], [-7.693, 2.221, -4.318], [-3.846, 2.221, -4.318], [-5.77, 5.552, -4.318], [-7.693, -4.442, -4.318], [-1.923, 5.552, -4.318], [-1.923, -1.11, -4.318], [-5.77, -1.11, -1.963], [-7.693, 2.221, -1.963], [-3.846, 2.221, -1.963], [-5.77, 5.552, -1.963], [-7.693, -4.442, -1.963], [-1.923, 5.552, -1.963], [-1.923, -1.11, -1.963], [-3.846, 0.0, -1.178], [-5.77, 3.331, -1.178], [-1.923, 3.331, -1.178], [-3.846, 6.662, -1.178], [-5.77, -3.331, -1.178], [-7.693, 0.0, -1.178], [-1.923, 9.993, -1.178], [-3.846, 0.0, 1.178], [-5.77, 3.331, 1.178], [-1.923, 3.331, 1.178], [-3.846, 6.662, 1.178], [-5.77, -3.331, 1.178], [-7.693, 0.0, 1.178], [-1.923, 9.993, 1.178], [-1.923, 1.11, 1.963], [-3.846, 4.442, 1.963], [-7.693, -2.221, 1.963], [-1.923, 7.773, 1.963], [-3.846, -2.221, 1.963], [-5.77, 1.11, 1.963], [-7.693, 4.442, 1.963], [-1.923, 1.11, 4.318], [-3.846, 4.442, 4.318], [-7.693, -2.221, 4.318], [-1.923, 7.773, 4.318], [-3.846, -2.221, 4.318], [-5.77, 1.11, 4.318], [-7.693, 4.442, 4.318], [-7.693, -4.442, 5.104], [-1.923, 5.552, 5.104], [-5.77, -1.11, 5.104], [-7.693, 2.221, 5.104], [-1.923, -1.11, 5.104], [-3.846, 2.221, 5.104], [-5.77, 5.552, 5.104], [-5.792, -1.144, 7.391], [-3.858, 2.253, 7.428], [-5.803, 5.62, 7.445], [-1.871, -1.114, 7.459], [-7.72, 2.141, 7.472], [-7.717, -4.45, 7.493], [-1.82, 5.556, 7.613], [-3.851, -0.016, 8.01], [-5.833, 3.371, 8.037], [-3.838, 6.662, 8.28], [-9.586, 3.326, 8.302], [-5.825, -3.304, 8.297], [-1.967, 3.284, 8.368], [-7.476, 0.0, 8.561], [-4.24, -0.004, 10.254], [-6.11, 3.528, 10.299], [-4.374, 6.695, 10.593], [-6.186, -2.782, 10.616], [-9.585, 3.345, 10.692], [-2.368, 2.819, 10.736], [-6.49, -0.351, 10.855], [-1.58, 5.714, 11.114], [-4.633, 2.01, 11.491], [-2.298, 0.514, 11.516], [-4.098, -1.984, 11.59], [-4.338, 4.508, 11.583], [-7.605, 2.246, 11.667], [-7.731, -4.332, 11.804], [-7.445, 4.74, 11.832], [-3.385, 8.328, 12.027], [-7.084, -1.783, 13.433], [-7.592, 0.518, 13.466], [-5.818, 5.277, 13.527], [-6.086, 2.822, 13.558], [-1.141, 0.781, 13.652], [-1.206, 3.452, 13.657], [-3.572, 3.616, 13.671], [-4.846, -2.58, 13.814], [-1.862, 8.572, 13.778], [-4.257, 0.381, 14.158], [-2.698, 6.078, 15.102], [-6.332, -5.135, 15.213], [-7.215, 1.74, 15.473], [-1.859, 2.255, 15.553], [-3.674, -2.891, 15.756], [-6.847, -1.597, 16.355], [-4.866, 3.622, 16.374], [-1.312, -0.724, 16.38], [-7.899, 3.182, 17.81], [-4.029, -1.28, 17.883], [-2.042, 4.26, 17.744], [-8.825, 0.407, 17.706], [-4.949, -4.067, 17.883], [-3.097, 1.453, 17.922], [-5.879, 0.961, 17.745], [-3.98, 6.437, 17.932], [-7.893, -4.599, 17.784], [-4.981, 3.753, 19.642], [-1.135, -0.786, 19.599], [-6.936, -1.872, 19.71], [-2.249, 5.875, 20.021], [-6.312, -5.085, 19.968], [-4.536, 0.309, 20.012], [-7.534, 1.507, 20.199], [-3.727, -2.925, 20.428], [-1.793, 2.544, 20.344], [-2.774, 7.513, 22.201], [-6.606, -3.573, 22.246], [-4.616, 1.961, 22.128], [-3.713, 4.852, 22.177], [-7.549, -6.38, 21.994], [-5.494, -0.899, 22.294], [-8.558, -1.408, 22.352], [-6.623, 4.168, 22.084], [-2.731, -0.177, 22.036]]}, "structure_relaxed_in_r2scan": {"lattice_angstrom": [[-1.923, 9.993, 0.0], [-7.693, -6.662, 0.0], [1.223, 2.698, 38.702]], "species": ["La", "La", "La", "Pt", "Pt", "Pt", "La", "La", "La", "Si", "Si", "Si", "Si", "Si", "Si", "Pt", "Pt", "Pt", "Pt", "Pt", "Pt", "Pt", "Si", "Si", "Si", "Pt", "Si", "Si", "Si", "Si", "Si", "Si", "Si", "Si", "Si", "Si", "Si", "Si", "Si", "Si", "Si", "Si", "Si", "Si", "Si", "Si", "Si", "Si", "Si", "Si", "Si", "Si", "Si", "Si", "Si", "Si", "Si", "Si", "Si", "Si", "Si", "Si", "Si", "Si", "Si", "Si", "Si", "Si", "Si", "Si", "Si", "Si", "Si", "Si", "Si", "Si", "Si", "Si", "Si", "Si", "Si", "Si", "Si", "Si", "Si", "Si", "Si", "Si", "Si", "Si", "Si", "Si", "Si", "Si", "Si", "Si", "Si", "Si", "Si", "Si", "Si", "Si", "Si", "Si", "Si", "Si", "Si", "Si", "Si", "Si", "Si", "Si", "Si", "Si", "Si", "Si", "Si", "Si", "Si", "Pt", "La", "Pt", "Pt", "Pt", "Si", "Pt", "Pt", "Si", "Si", "Pt", "Si", "Pt", "Si", "Si", "Si", "Pt", "Si", "Pt", "La", "La", "La", "Pt", "Pt", "Pt", "La", "La", "La", "Pt", "Pt", "Pt", "Pt", "Pt", "Pt", "Pt", "Pt", "Pt", "La", "La", "La", "Pt", "Pt", "Pt", "La", "La", "La", "Pt", "Pt", "Pt", "Pt", "Pt", "Pt", "Pt", "Pt", "Pt"], "cartesian_positions_angstrom": [[-0.955, 5.22, -15.185], [-3.073, 0.11, -15.079], [-6.975, 3.991, -14.921], [-4.261, 6.544, -14.51], [-6.149, 0.994, -14.378], [-8.111, -4.611, -14.083], [-1.995, 8.53, -14.031], [-5.185, -2.525, -13.847], [-3.618, 3.439, -13.571], [-7.687, 0.019, -12.692], [-1.718, 0.825, -12.329], [-8.094, -2.76, -12.312], [-6.773, -5.566, -12.266], [-5.387, 0.952, -12.154], [-4.451, 6.122, -12.238], [-2.576, -1.468, -12.27], [-7.317, 2.347, -11.98], [-2.048, 5.719, -11.759], [-6.391, 4.972, -11.822], [-6.121, -1.341, -11.488], [-3.514, 1.91, -11.034], [-2.13, 9.455, -10.636], [-5.5, 3.186, -10.574], [-5.98, -3.59, -10.599], [-2.292, 3.838, -10.439], [-0.569, 2.183, -10.623], [-8.456, 0.841, -10.458], [-4.023, -0.492, -10.656], [-3.335, 7.395, -10.437], [-1.972, 10.023, -8.348], [-7.753, 0.131, -8.284], [-1.915, 3.422, -8.17], [-5.769, 3.376, -8.241], [-3.837, 6.752, -8.224], [-3.866, 0.013, -8.315], [-5.777, -3.337, -8.259], [-3.866, 4.516, -7.452], [-1.937, 1.139, -7.495], [-7.67, -2.124, -7.492], [-5.776, 1.144, -7.492], [-7.742, 4.437, -7.476], [-3.864, -2.194, -7.464], [-1.951, 7.868, -7.384], [-7.693, -2.221, -5.104], [-1.923, 7.773, -5.104], [-5.77, 1.11, -5.104], [-7.693, 4.442, -5.104], [-1.923, 1.11, -5.104], [-3.846, 4.442, -5.104], [-3.846, -2.221, -5.104], [-5.77, -1.11, -4.318], [-7.693, 2.221, -4.318], [-3.846, 2.221, -4.318], [-5.77, 5.552, -4.318], [-7.693, -4.442, -4.318], [-1.923, 5.552, -4.318], [-1.923, -1.11, -4.318], [-5.77, -1.11, -1.963], [-7.693, 2.221, -1.963], [-3.846, 2.221, -1.963], [-5.77, 5.552, -1.963], [-7.693, -4.442, -1.963], [-1.923, 5.552, -1.963], [-1.923, -1.11, -1.963], [-3.846, 0.0, -1.178], [-5.77, 3.331, -1.178], [-1.923, 3.331, -1.178], [-3.846, 6.662, -1.178], [-5.77, -3.331, -1.178], [-7.693, 0.0, -1.178], [-1.923, 9.993, -1.178], [-3.846, 0.0, 1.178], [-5.77, 3.331, 1.178], [-1.923, 3.331, 1.178], [-3.846, 6.662, 1.178], [-5.77, -3.331, 1.178], [-7.693, 0.0, 1.178], [-1.923, 9.993, 1.178], [-1.923, 1.11, 1.963], [-3.846, 4.442, 1.963], [-7.693, -2.221, 1.963], [-1.923, 7.773, 1.963], [-3.846, -2.221, 1.963], [-5.77, 1.11, 1.963], [-7.693, 4.442, 1.963], [-1.923, 1.11, 4.318], [-3.846, 4.442, 4.318], [-7.693, -2.221, 4.318], [-1.923, 7.773, 4.318], [-3.846, -2.221, 4.318], [-5.77, 1.11, 4.318], [-7.693, 4.442, 4.318], [-7.693, -4.442, 5.104], [-1.923, 5.552, 5.104], [-5.77, -1.11, 5.104], [-7.693, 2.221, 5.104], [-1.923, -1.11, 5.104], [-3.846, 2.221, 5.104], [-5.77, 5.552, 5.104], [-5.785, -1.147, 7.391], [-3.869, 2.251, 7.428], [-5.8, 5.604, 7.444], [-1.861, -1.118, 7.474], [-7.725, 2.151, 7.478], [-7.72, -4.453, 7.487], [-1.834, 5.563, 7.608], [-3.841, -0.019, 8.015], [-5.832, 3.361, 8.072], [-3.854, 6.655, 8.299], [-9.579, 3.332, 8.328], [-5.82, -3.313, 8.281], [-1.972, 3.286, 8.345], [-7.475, 0.007, 8.515], [-4.204, -0.001, 10.264], [-6.083, 3.6, 10.339], [-4.396, 6.644, 10.618], [-6.19, -2.783, 10.568], [-9.582, 3.333, 10.719], [-2.346, 2.854, 10.698], [-6.494, -0.362, 10.749], [-1.568, 5.762, 11.117], [-4.689, 1.953, 11.523], [-2.284, 0.56, 11.507], [-4.128, -1.98, 11.572], [-4.173, 4.416, 11.54], [-7.596, 2.195, 11.672], [-7.74, -4.256, 11.79], [-7.5, 4.706, 11.802], [-3.416, 8.34, 11.994], [-7.019, -1.804, 13.385], [-7.6, 0.481, 13.482], [-5.835, 5.168, 13.546], [-6.126, 2.749, 13.584], [-1.15, 0.836, 13.687], [-1.172, 3.458, 13.682], [-3.568, 3.561, 13.691], [-4.8, -2.652, 13.774], [-1.876, 8.539, 13.753], [-4.237, 0.319, 14.213], [-2.819, 6.078, 15.048], [-6.309, -5.127, 15.195], [-7.268, 1.682, 15.502], [-1.808, 2.349, 15.63], [-3.699, -2.866, 15.762], [-6.911, -1.607, 16.288], [-4.866, 3.536, 16.384], [-1.226, -0.709, 16.358], [-7.887, 3.191, 17.813], [-4.008, -1.238, 17.852], [-2.041, 4.271, 17.722], [-8.801, 0.404, 17.689], [-4.966, -4.038, 17.868], [-3.095, 1.432, 17.926], [-5.858, 0.928, 17.733], [-3.994, 6.423, 17.922], [-7.861, -4.611, 17.814], [-4.911, 3.82, 19.648], [-1.086, -0.899, 19.58], [-6.992, -1.88, 19.632], [-2.208, 5.901, 19.973], [-6.282, -5.096, 19.975], [-4.537, 0.326, 20.023], [-7.442, 1.518, 20.23], [-3.797, -2.867, 20.434], [-1.774, 2.439, 20.34], [-2.786, 7.487, 22.171], [-6.607, -3.525, 22.209], [-4.619, 1.984, 22.185], [-3.665, 4.842, 22.113], [-7.549, -6.378, 21.994], [-5.582, -0.835, 22.274], [-8.524, -1.308, 22.286], [-6.626, 4.182, 22.122], [-2.724, -0.2, 22.032]]}}, {"contact_face": "(111)", "contact_strains_percent": [4.3, 4.3], "area_angstrom2": 115.3, "formula": "La24Pt60Si134", "electron_barrier_eV": 0.7, "hole_barrier_eV": 0.42, "interface_energy_J_per_m2": -0.03, "rough_electron_barriers_at_the_semiconductors_upper_and_lower_faces_from_the_field_in_its_middle_eV": [0.64, 0.76], "depth_of_the_deepest_atom_whose_bonding_differs_from_the_bulks_angstrom": 3.9, "k_mesh": [4, 4, 1], "largest_force_eV_per_angstrom": 0.113, "relaxation_settled": true, "thickest_mixed_layer_angstrom": 4.6, "contact_atoms": 84, "contact_atoms_over_3.6_angstrom_from_the_semiconductors": 34, "structure_from_the_learned_potential": {"lattice_angstrom": [[11.539, 0.0, 0.0], [-5.77, 9.993, 0.0], [1.818, 2.004, 37.607]], "species": ["La", "La", "La", "La", "Si", "Si", "Pt", "Pt", "La", "La", "La", "La", "Pt", "Si", "Pt", "Si", "Si", "Pt", "Si", "Si", "Pt", "Pt", "Pt", "Pt", "Pt", "Pt", "Pt", "Si", "Si", "Pt", "Si", "Si", "Si", "Pt", "Si", "Si", "Pt", "Si", "Si", "Si", "Si", "Si", "Si", "Si", "Si", "Si", "Si", "Si", "Si", "Si", "Si", "Si", "Si", "Si", "Si", "Si", "Si", "Si", "Si", "Si", "Si", "Si", "Si", "Si", "Si", "Si", "Si", "Si", "Si", "Si", "Si", "Si", "Si", "Si", "Si", "Si", "Si", "Si", "Si", "Si", "Si", "Si", "Si", "Si", "Si", "Si", "Si", "Si", "Si", "Si", "Si", "Si", "Si", "Si", "Si", "Si", "Si", "Si", "Si", "Si", "Si", "Si", "Si", "Si", "Si", "Si", "Si", "Si", "Si", "Si", "Si", "Si", "Si", "Si", "Si", "Si", "Si", "Si", "Si", "Si", "Si", "Si", "Si", "Si", "Si", "Si", "Si", "Si", "Si", "Si", "Si", "Si", "Si", "Si", "Si", "Si", "Si", "Si", "Si", "Si", "Si", "Si", "Si", "Si", "Si", "Si", "Si", "Pt", "Pt", "Si", "Si", "Si", "Si", "Si", "Si", "Si", "Pt", "Si", "Pt", "Pt", "Pt", "Pt", "Pt", "Pt", "Pt", "Si", "Pt", "Pt", "Si", "Pt", "La", "La", "La", "La", "Pt", "Pt", "Pt", "Pt", "La", "La", "La", "La", "Pt", "Pt", "Pt", "Pt", "Pt", "Pt", "Pt", "Pt", "Pt", "Pt", "Pt", "Pt", "La", "La", "La", "La", "Pt", "Pt", "Pt", "Pt", "La", "La", "La", "La", "Pt", "Pt", "Pt", "Pt", "Pt", "Pt", "Pt", "Pt", "Pt", "Pt", "Pt", "Pt"], "cartesian_positions_angstrom": [[1.786, 2.91, -16.513], [6.669, 4.078, -14.968], [1.929, 8.205, -15.572], [-3.819, 7.81, -14.971], [4.657, 6.693, -15.114], [-0.962, 6.626, -15.147], [8.05, 1.384, -14.812], [2.139, 0.635, -14.541], [10.807, 0.222, -14.291], [9.935, 3.994, -13.643], [-0.759, 10.108, -13.919], [2.367, 4.837, -13.544], [3.565, 7.803, -13.091], [1.106, 7.858, -12.574], [5.516, 5.862, -13.047], [4.942, 3.287, -12.705], [2.336, 9.966, -12.924], [-1.278, 7.131, -12.86], [7.897, 6.157, -12.458], [-3.878, 10.199, -12.225], [7.04, 2.207, -12.266], [3.298, 1.99, -11.41], [6.222, 8.222, -11.775], [0.463, 2.226, -11.625], [-0.193, 4.971, -11.167], [2.106, 6.502, -10.904], [1.167, 9.491, -10.654], [9.954, 2.961, -10.584], [6.493, 3.873, -10.566], [-1.735, 9.209, -10.729], [4.45, 6.982, -10.75], [5.435, 1.361, -10.627], [1.885, 3.866, -10.49], [4.21, 4.629, -10.865], [-0.267, 7.294, -10.428], [5.478, 10.148, -10.642], [-2.948, 4.934, -10.59], [8.983, 0.777, -10.878], [-3.432, 7.574, -10.479], [-1.948, 9.91, -8.397], [-1.872, 3.323, -8.253], [5.797, 3.257, -8.326], [1.854, 9.941, -8.35], [3.902, 6.678, -8.373], [5.731, 1.039, -7.47], [1.934, 3.361, -8.202], [11.529, 0.038, -8.286], [-0.017, 6.679, -8.164], [-3.79, 6.685, -8.279], [7.703, 4.423, -7.501], [1.948, 1.099, -7.508], [3.898, 4.449, -7.513], [1.959, 7.759, -7.474], [0.01, 4.451, -7.433], [9.564, 1.072, -7.478], [5.797, 7.798, -7.489], [-1.925, 7.785, -7.392], [7.693, 4.442, -5.104], [5.77, 7.773, -5.104], [9.616, 1.11, -5.104], [0.0, 4.442, -5.104], [-1.923, 7.773, -5.104], [1.923, 1.11, -5.104], [3.846, 4.442, -5.104], [1.923, 7.773, -5.104], [5.77, 1.11, -5.104], [-1.923, 5.552, -4.318], [-3.846, 8.883, -4.318], [0.0, 2.221, -4.318], [1.923, 5.552, -4.318], [0.0, 8.883, -4.318], [3.846, 2.221, -4.318], [5.77, 5.552, -4.318], [3.846, 8.883, -4.318], [7.693, 2.221, -4.318], [-1.923, 5.552, -1.963], [-3.846, 8.883, -1.963], [0.0, 2.221, -1.963], [1.923, 5.552, -1.963], [0.0, 8.883, -1.963], [3.846, 2.221, -1.963], [5.77, 5.552, -1.963], [3.846, 8.883, -1.963], [7.693, 2.221, -1.963], [0.0, 6.662, -1.178], [-1.923, 9.993, -1.178], [1.923, 3.331, -1.178], [3.846, 6.662, -1.178], [1.923, 9.993, -1.178], [5.77, 3.331, -1.178], [-3.846, 6.662, -1.178], [0.0, 0.0, -1.178], [-1.923, 3.331, -1.178], [0.0, 6.662, 1.178], [-1.923, 9.993, 1.178], [1.923, 3.331, 1.178], [3.846, 6.662, 1.178], [1.923, 9.993, 1.178], [5.77, 3.331, 1.178], [-3.846, 6.662, 1.178], [5.77, 9.993, 1.178], [-1.923, 3.331, 1.178], [1.923, 7.773, 1.963], [5.77, 1.11, 1.963], [3.846, 4.442, 1.963], [5.77, 7.773, 1.963], [9.616, 1.11, 1.963], [7.693, 4.442, 1.963], [-1.923, 7.773, 1.963], [1.923, 1.11, 1.963], [0.0, 4.442, 1.963], [1.923, 7.773, 4.318], [5.77, 1.11, 4.318], [3.846, 4.442, 4.318], [5.77, 7.773, 4.318], [9.616, 1.11, 4.318], [7.693, 4.442, 4.318], [-1.923, 7.773, 4.318], [1.923, 1.11, 4.318], [0.0, 4.442, 4.318], [3.846, 8.883, 5.104], [7.693, 2.221, 5.104], [5.77, 5.552, 5.104], [-3.846, 8.883, 5.104], [0.0, 2.221, 5.104], [-1.923, 5.552, 5.104], [0.0, 8.883, 5.104], [3.846, 2.221, 5.104], [1.923, 5.552, 5.104], [-3.881, 8.836, 7.395], [-1.926, 5.511, 7.425], [3.884, 2.223, 7.438], [7.764, 2.234, 7.449], [5.745, 5.542, 7.479], [0.103, 2.282, 7.478], [1.924, 5.548, 7.554], [-0.051, 8.894, 7.504], [3.806, 8.96, 7.52], [0.028, 0.036, 8.117], [7.688, 6.62, 8.178], [5.826, 3.303, 8.229], [-2.041, 9.992, 8.196], [3.847, 6.698, 8.33], [-0.084, 6.664, 8.319], [-1.85, 3.327, 8.301], [2.052, 3.326, 8.403], [7.545, 0.074, 8.392], [3.06, 8.566, 9.897], [-1.257, 7.581, 10.404], [0.445, 0.281, 10.378], [2.893, 0.335, 10.357], [-3.41, 6.492, 10.465], [6.243, 2.753, 10.488], [4.337, 6.629, 10.736], [-1.872, 3.49, 10.675], [0.359, 5.986, 10.749], [6.748, 0.42, 10.73], [2.524, 3.191, 10.83], [7.761, 4.299, 11.63], [2.497, 5.456, 11.634], [4.253, 1.729, 11.635], [0.237, 3.835, 11.672], [10.266, 1.46, 11.703], [-3.423, 8.586, 11.843], [4.968, 4.317, 11.871], [2.847, 9.58, 12.059], [5.187, 8.86, 11.962], [6.354, 6.537, 12.042], [-0.893, 9.366, 12.025], [1.053, 7.884, 12.159], [-1.818, 6.443, 13.302], [1.269, 1.222, 13.227], [6.846, 1.94, 13.565], [3.712, 6.901, 13.896], [3.894, -0.015, 14.032], [0.966, 5.364, 14.035], [6.779, 4.95, 14.198], [9.51, 0.098, 14.143], [-1.463, 3.22, 14.262], [3.662, 3.452, 14.335], [-4.698, 8.144, 14.705], [0.768, 8.523, 15.016], [6.718, 3.502, 16.444], [3.83, 8.477, 16.42], [0.986, 3.42, 16.023], [-2.017, 8.402, 16.272], [-3.365, 5.922, 16.35], [-0.403, 0.924, 16.163], [2.31, 5.929, 16.414], [5.222, 1.132, 16.151], [5.273, 5.925, 16.442], [8.166, 1.071, 16.256], [-0.485, 5.933, 16.284], [2.393, 0.925, 16.18], [-1.841, 3.584, 17.687], [-4.871, 8.423, 17.992], [3.741, 3.459, 17.75], [1.053, 8.173, 18.349], [3.708, 6.642, 18.658], [6.65, 1.619, 18.43], [-1.784, 6.86, 18.5], [0.952, 1.787, 18.346], [6.765, 5.031, 19.265], [9.573, 0.248, 18.76], [0.809, 5.084, 19.773], [3.962, 0.111, 18.875], [5.976, 4.694, 22.661], [6.713, 0.227, 20.76], [-1.911, 4.902, 20.381], [0.945, 0.244, 20.714], [5.203, 7.612, 20.823], [8.198, 2.558, 20.54], [-0.685, 7.529, 20.997], [2.612, 2.361, 20.413], [2.424, 7.498, 21.169], [5.416, 2.677, 20.621], [-3.448, 7.852, 20.458], [-0.529, 2.508, 20.503]]}, "structure_relaxed_in_r2scan": {"lattice_angstrom": [[11.539, 0.0, 0.0], [-5.77, 9.993, 0.0], [1.823, 2.09, 37.613]], "species": ["La", "La", "La", "La", "Si", "Si", "Pt", "Pt", "La", "La", "La", "La", "Pt", "Si", "Pt", "Si", "Si", "Pt", "Si", "Si", "Pt", "Pt", "Pt", "Pt", "Pt", "Pt", "Pt", "Si", "Si", "Pt", "Si", "Si", "Si", "Pt", "Si", "Si", "Pt", "Si", "Si", "Si", "Si", "Si", "Si", "Si", "Si", "Si", "Si", "Si", "Si", "Si", "Si", "Si", "Si", "Si", "Si", "Si", "Si", "Si", "Si", "Si", "Si", "Si", "Si", "Si", "Si", "Si", "Si", "Si", "Si", "Si", "Si", "Si", "Si", "Si", "Si", "Si", "Si", "Si", "Si", "Si", "Si", "Si", "Si", "Si", "Si", "Si", "Si", "Si", "Si", "Si", "Si", "Si", "Si", "Si", "Si", "Si", "Si", "Si", "Si", "Si", "Si", "Si", "Si", "Si", "Si", "Si", "Si", "Si", "Si", "Si", "Si", "Si", "Si", "Si", "Si", "Si", "Si", "Si", "Si", "Si", "Si", "Si", "Si", "Si", "Si", "Si", "Si", "Si", "Si", "Si", "Si", "Si", "Si", "Si", "Si", "Si", "Si", "Si", "Si", "Si", "Si", "Si", "Si", "Si", "Si", "Si", "Si", "Pt", "Pt", "Si", "Si", "Si", "Si", "Si", "Si", "Si", "Pt", "Si", "Pt", "Pt", "Pt", "Pt", "Pt", "Pt", "Pt", "Si", "Pt", "Pt", "Si", "Pt", "La", "La", "La", "La", "Pt", "Pt", "Pt", "Pt", "La", "La", "La", "La", "Pt", "Pt", "Pt", "Pt", "Pt", "Pt", "Pt", "Pt", "Pt", "Pt", "Pt", "Pt", "La", "La", "La", "La", "Pt", "Pt", "Pt", "Pt", "La", "La", "La", "La", "Pt", "Pt", "Pt", "Pt", "Pt", "Pt", "Pt", "Pt", "Pt", "Pt", "Pt", "Pt"], "cartesian_positions_angstrom": [[1.674, 3.0, -16.374], [6.707, 4.013, -15.023], [1.884, 8.161, -15.567], [-3.79, 7.741, -15.033], [4.652, 6.663, -15.152], [-0.961, 6.5, -15.258], [8.058, 1.334, -14.85], [2.116, 0.549, -14.612], [10.788, 0.149, -14.318], [9.921, 3.917, -13.607], [-0.778, 10.061, -13.919], [2.387, 4.834, -13.547], [3.561, 7.761, -13.11], [1.09, 7.843, -12.562], [5.527, 5.843, -13.132], [4.992, 3.152, -12.718], [2.283, 9.926, -12.931], [-1.214, 7.04, -12.951], [7.886, 6.22, -12.479], [-3.897, 10.15, -12.276], [7.181, 2.218, -12.232], [3.311, 1.914, -11.461], [6.242, 8.142, -11.762], [0.458, 2.148, -11.669], [-0.208, 4.89, -11.192], [2.107, 6.431, -10.958], [1.163, 9.464, -10.667], [9.94, 2.865, -10.602], [6.414, 3.818, -10.519], [-1.773, 9.108, -10.725], [4.44, 6.919, -10.73], [5.411, 1.28, -10.663], [1.893, 3.795, -10.537], [4.191, 4.572, -10.989], [-0.302, 7.209, -10.462], [5.469, 10.088, -10.68], [-2.992, 4.8, -10.752], [8.988, 0.695, -10.835], [-3.442, 7.432, -10.394], [-1.952, 9.933, -8.404], [-1.91, 3.322, -8.258], [5.794, 3.287, -8.254], [1.848, 9.957, -8.347], [3.911, 6.729, -8.338], [5.721, 1.052, -7.47], [1.937, 3.397, -8.218], [11.529, 0.089, -8.296], [-0.048, 6.698, -8.157], [-3.842, 6.727, -8.18], [7.699, 4.459, -7.474], [1.956, 1.133, -7.518], [3.89, 4.495, -7.494], [1.944, 7.774, -7.478], [-0.012, 4.459, -7.454], [9.549, 1.09, -7.481], [5.774, 7.866, -7.451], [-1.941, 7.824, -7.377], [7.693, 4.442, -5.104], [5.77, 7.773, -5.104], [9.616, 1.11, -5.104], [0.0, 4.442, -5.104], [-1.923, 7.773, -5.104], [1.923, 1.11, -5.104], [3.846, 4.442, -5.104], [1.923, 7.773, -5.104], [5.77, 1.11, -5.104], [-1.923, 5.552, -4.318], [-3.846, 8.883, -4.318], [0.0, 2.221, -4.318], [1.923, 5.552, -4.318], [0.0, 8.883, -4.318], [3.846, 2.221, -4.318], [5.77, 5.552, -4.318], [3.846, 8.883, -4.318], [7.693, 2.221, -4.318], [-1.923, 5.552, -1.963], [-3.846, 8.883, -1.963], [0.0, 2.221, -1.963], [1.923, 5.552, -1.963], [0.0, 8.883, -1.963], [3.846, 2.221, -1.963], [5.77, 5.552, -1.963], [3.846, 8.883, -1.963], [7.693, 2.221, -1.963], [0.0, 6.662, -1.178], [-1.923, 9.993, -1.178], [1.923, 3.331, -1.178], [3.846, 6.662, -1.178], [1.923, 9.993, -1.178], [5.77, 3.331, -1.178], [-3.846, 6.662, -1.178], [0.0, 0.0, -1.178], [-1.923, 3.331, -1.178], [0.0, 6.662, 1.178], [-1.923, 9.993, 1.178], [1.923, 3.331, 1.178], [3.846, 6.662, 1.178], [1.923, 9.993, 1.178], [5.77, 3.331, 1.178], [-3.846, 6.662, 1.178], [5.77, 9.993, 1.178], [-1.923, 3.331, 1.178], [1.923, 7.773, 1.963], [5.77, 1.11, 1.963], [3.846, 4.442, 1.963], [5.77, 7.773, 1.963], [9.616, 1.11, 1.963], [7.693, 4.442, 1.963], [-1.923, 7.773, 1.963], [1.923, 1.11, 1.963], [0.0, 4.442, 1.963], [1.923, 7.773, 4.318], [5.77, 1.11, 4.318], [3.846, 4.442, 4.318], [5.77, 7.773, 4.318], [9.616, 1.11, 4.318], [7.693, 4.442, 4.318], [-1.923, 7.773, 4.318], [1.923, 1.11, 4.318], [0.0, 4.442, 4.318], [3.846, 8.883, 5.104], [7.693, 2.221, 5.104], [5.77, 5.552, 5.104], [-3.846, 8.883, 5.104], [0.0, 2.221, 5.104], [-1.923, 5.552, 5.104], [0.0, 8.883, 5.104], [3.846, 2.221, 5.104], [1.923, 5.552, 5.104], [-3.856, 8.833, 7.392], [-1.911, 5.511, 7.427], [3.894, 2.23, 7.432], [7.762, 2.231, 7.454], [5.74, 5.542, 7.474], [0.11, 2.291, 7.494], [1.943, 5.564, 7.57], [-0.03, 8.889, 7.513], [3.82, 8.973, 7.503], [0.047, 0.034, 8.108], [7.687, 6.612, 8.155], [5.831, 3.309, 8.231], [-2.015, 10.0, 8.179], [3.867, 6.717, 8.335], [-0.067, 6.659, 8.316], [-1.858, 3.327, 8.304], [2.066, 3.335, 8.406], [7.557, 0.085, 8.389], [3.105, 8.667, 9.886], [-1.254, 7.56, 10.34], [0.484, 0.229, 10.376], [2.896, 0.399, 10.316], [-3.414, 6.503, 10.433], [6.233, 2.741, 10.488], [4.29, 6.657, 10.721], [-1.897, 3.469, 10.687], [0.302, 5.926, 10.792], [6.702, 0.409, 10.728], [2.544, 3.17, 10.822], [7.717, 4.298, 11.615], [2.472, 5.437, 11.586], [4.27, 1.729, 11.663], [0.231, 3.769, 11.659], [10.28, 1.414, 11.661], [-3.418, 8.596, 11.783], [4.952, 4.322, 11.916], [2.81, 9.54, 12.085], [5.147, 8.846, 11.972], [6.342, 6.546, 11.978], [-0.933, 9.35, 11.986], [1.048, 7.849, 12.102], [-1.868, 6.379, 13.264], [1.286, 1.22, 13.187], [6.886, 1.972, 13.526], [3.728, 6.838, 13.874], [3.91, -0.051, 14.034], [1.007, 5.326, 14.014], [6.711, 5.019, 14.182], [9.494, 0.118, 14.143], [-1.388, 3.181, 14.241], [3.703, 3.387, 14.358], [-4.71, 8.18, 14.626], [0.753, 8.494, 14.914], [6.684, 3.471, 16.381], [3.829, 8.485, 16.402], [1.007, 3.43, 16.084], [-2.029, 8.396, 16.269], [-3.392, 5.891, 16.318], [-0.405, 0.935, 16.165], [2.294, 5.956, 16.416], [5.239, 1.026, 16.19], [5.288, 5.904, 16.457], [8.132, 1.001, 16.271], [-0.535, 5.858, 16.248], [2.41, 0.96, 16.158], [-2.058, 3.483, 17.649], [-4.881, 8.411, 17.92], [3.9, 3.48, 17.78], [0.968, 8.353, 18.289], [3.746, 6.667, 18.602], [6.626, 1.666, 18.438], [-1.858, 6.796, 18.443], [0.971, 1.772, 18.328], [6.767, 5.142, 19.327], [9.621, 0.202, 18.807], [0.829, 4.96, 18.984], [3.864, 0.164, 18.913], [5.994, 4.747, 22.648], [6.603, 0.336, 20.78], [-1.717, 4.891, 20.375], [0.996, 0.274, 20.684], [5.229, 7.703, 20.746], [8.211, 2.615, 20.524], [-0.625, 7.503, 20.836], [2.568, 2.496, 20.414], [2.464, 7.662, 20.923], [5.389, 2.799, 20.598], [-3.407, 7.894, 20.393], [-0.48, 2.498, 20.502]]}}, {"contact_face": "(111)", "contact_strains_percent": [6.2, 6.2], "area_angstrom2": 89.7, "formula": "La18Pt44Si96", "electron_barrier_eV": 0.71, "hole_barrier_eV": 0.41, "interface_energy_J_per_m2": -0.13, "rough_electron_barriers_at_the_semiconductors_upper_and_lower_faces_from_the_field_in_its_middle_eV": [0.77, 0.66], "depth_of_the_deepest_atom_whose_bonding_differs_from_the_bulks_angstrom": 3.9, "k_mesh": [4, 4, 1], "largest_force_eV_per_angstrom": 0.047, "relaxation_settled": true, "thickest_mixed_layer_angstrom": 1.8, "contact_atoms": 62, "contact_atoms_over_3.6_angstrom_from_the_semiconductors": 29, "structure_from_the_learned_potential": {"lattice_angstrom": [[-1.923, 9.993, 0.0], [-7.693, -6.662, 0.0], [0.886, -4.683, 35.656]], "species": ["La", "La", "La", "Pt", "Pt", "Pt", "La", "La", "Si", "Si", "Si", "Si", "Si", "Pt", "Pt", "Pt", "Pt", "La", "Pt", "Pt", "Pt", "Si", "Si", "Si", "Si", "Si", "Si", "Si", "Si", "Si", "Si", "Si", "Si", "Si", "Si", "Si", "Si", "Si", "Si", "Si", "Si", "Si", "Si", "Si", "Si", "Si", "Si", "Si", "Si", "Si", "Si", "Si", "Si", "Si", "Si", "Si", "Si", "Si", "Si", "Si", "Si", "Si", "Si", "Si", "Si", "Si", "Si", "Si", "Si", "Si", "Si", "Si", "Si", "Si", "Si", "Si", "Si", "Si", "Si", "Si", "Si", "Si", "Si", "Si", "Si", "Si", "Si", "Si", "Si", "Si", "Si", "Si", "Si", "Si", "Si", "Si", "Si", "Si", "Si", "Si", "Si", "Si", "Si", "Si", "Si", "Pt", "Si", "Si", "Si", "Pt", "Si", "Pt", "Pt", "Pt", "Pt", "Si", "Pt", "Pt", "Pt", "Pt", "Si", "Si", "La", "La", "La", "Pt", "Pt", "Pt", "La", "La", "La", "Pt", "Pt", "Pt", "Pt", "Pt", "Pt", "Pt", "Pt", "Pt", "La", "La", "La", "Pt", "Pt", "Pt", "La", "La", "La", "Pt", "Pt", "Pt", "Pt", "Pt", "Pt", "Pt", "Pt", "Pt"], "cartesian_positions_angstrom": [[-9.597, 2.782, -13.661], [-2.977, 5.13, -13.571], [-6.529, -0.816, -13.29], [-8.286, -3.778, -13.074], [-3.099, -2.018, -13.037], [-5.704, 2.8, -12.942], [-5.062, -4.535, -12.963], [-3.427, 1.103, -12.465], [-6.981, 1.705, -11.181], [-7.842, -4.972, -11.089], [-1.733, -1.516, -11.09], [-4.519, -1.975, -11.053], [-4.305, 4.004, -11.079], [-9.104, 2.699, -10.74], [-2.06, 3.239, -10.72], [-6.637, -3.024, -10.642], [-4.623, 6.39, -10.645], [-1.528, 6.015, -10.214], [-6.467, 3.815, -10.3], [-5.965, -0.213, -10.228], [-1.895, 0.466, -9.764], [-3.95, -0.097, -8.65], [-5.842, -3.31, -8.381], [-1.965, 3.356, -8.33], [-9.53, 3.285, -8.293], [-3.961, 6.657, -8.334], [-5.744, 3.427, -8.14], [-7.43, 0.046, -8.125], [-7.703, 4.501, -7.472], [-3.914, -2.189, -7.499], [-5.561, 1.198, -7.44], [-1.886, 7.746, -7.508], [-7.701, -2.205, -7.458], [-1.877, 1.169, -7.453], [-3.815, 4.5, -7.423], [-7.693, -2.221, -5.104], [-1.923, 7.773, -5.104], [-5.77, 1.11, -5.104], [-7.693, 4.442, -5.104], [-1.923, 1.11, -5.104], [-3.846, 4.442, -5.104], [-3.846, -2.221, -5.104], [-5.77, -1.11, -4.318], [-7.693, 2.221, -4.318], [-3.846, 2.221, -4.318], [-5.77, 5.552, -4.318], [-7.693, -4.442, -4.318], [-1.923, 5.552, -4.318], [-1.923, -1.11, -4.318], [-5.77, -1.11, -1.963], [-7.693, 2.221, -1.963], [-3.846, 2.221, -1.963], [-5.77, 5.552, -1.963], [-7.693, -4.442, -1.963], [-1.923, 5.552, -1.963], [-1.923, -1.11, -1.963], [-3.846, 0.0, -1.178], [-5.77, 3.331, -1.178], [-1.923, 3.331, -1.178], [-3.846, 6.662, -1.178], [-5.77, -3.331, -1.178], [-7.693, 0.0, -1.178], [-1.923, 9.993, -1.178], [-3.846, 0.0, 1.178], [-5.77, 3.331, 1.178], [-1.923, 3.331, 1.178], [-3.846, 6.662, 1.178], [-5.77, -3.331, 1.178], [-7.693, 0.0, 1.178], [-1.923, 9.993, 1.178], [-1.923, 1.11, 1.963], [-3.846, 4.442, 1.963], [-7.693, -2.221, 1.963], [-1.923, 7.773, 1.963], [-3.846, -2.221, 1.963], [-5.77, 1.11, 1.963], [-7.693, 4.442, 1.963], [-1.923, 1.11, 4.318], [-3.846, 4.442, 4.318], [-7.693, -2.221, 4.318], [-1.923, 7.773, 4.318], [-3.846, -2.221, 4.318], [-5.77, 1.11, 4.318], [-7.693, 4.442, 4.318], [-7.693, -4.442, 5.104], [-1.923, 5.552, 5.104], [-5.77, -1.11, 5.104], [-7.693, 2.221, 5.104], [-1.923, -1.11, 5.104], [-3.846, 2.221, 5.104], [-5.77, 5.552, 5.104], [-7.75, -4.452, 7.412], [-5.789, -1.132, 7.43], [-7.656, 2.248, 7.462], [-5.734, 5.448, 7.49], [-3.821, 2.202, 7.448], [-1.925, -1.106, 7.5], [-1.951, 5.451, 7.567], [-5.774, -3.394, 8.036], [-7.728, 0.028, 8.227], [-9.59, 3.364, 8.23], [-3.871, 6.663, 8.288], [-3.894, -0.001, 8.241], [-5.704, 3.224, 8.402], [-1.928, 3.186, 8.463], [-5.453, -0.352, 10.031], [-5.732, -2.848, 10.27], [-7.801, -5.918, 10.485], [-7.672, 0.492, 10.549], [-5.112, 2.265, 10.579], [-4.093, 6.976, 10.63], [-2.114, 2.119, 10.72], [-3.999, 4.633, 11.151], [-1.568, -0.79, 11.629], [-6.04, -4.658, 11.68], [-3.683, 0.427, 11.617], [-7.277, -1.754, 11.688], [-4.072, -2.109, 11.726], [-2.008, 6.6, 11.74], [-8.299, 2.453, 11.77], [-6.221, 3.743, 11.898], [-1.813, 4.155, 11.869], [-6.396, 0.602, 13.44], [-0.617, 1.606, 13.55], [-4.655, 6.048, 13.654], [-3.424, -0.375, 13.864], [-1.25, 4.812, 14.024], [-6.983, 3.876, 14.066], [-3.799, 2.732, 14.003], [-1.986, 8.229, 14.411], [-5.866, -2.694, 14.425], [-1.005, 3.26, 16.212], [-2.95, -2.155, 16.03], [-6.792, 2.193, 16.172], [-7.715, -0.493, 16.101], [-2.031, 0.533, 16.048], [-5.884, 4.994, 16.273], [-2.938, 5.565, 16.087], [-4.879, -0.067, 16.111], [-6.817, -5.636, 16.172], [-5.893, -2.914, 17.766], [-2.041, 8.437, 17.749], [-3.853, 2.689, 17.553], [-4.538, 6.275, 18.252], [-6.326, 0.539, 18.29], [-0.863, 1.47, 18.327], [-1.431, 5.123, 18.641], [-3.424, -0.657, 18.899], [-6.914, 3.799, 18.886], [-4.226, 4.705, 20.399], [-6.254, -1.31, 20.311], [0.132, -0.098, 20.361], [-3.23, 7.385, 20.442], [-4.923, 1.888, 20.258], [-7.114, -3.977, 20.31], [-4.278, -3.325, 20.429], [-8.066, 0.829, 20.307], [-2.297, 2.707, 20.284]]}, "structure_relaxed_in_r2scan": {"lattice_angstrom": [[-1.923, 9.993, 0.0], [-7.693, -6.662, 0.0], [0.95, -4.699, 35.652]], "species": ["La", "La", "La", "Pt", "Pt", "Pt", "La", "La", "Si", "Si", "Si", "Si", "Si", "Pt", "Pt", "Pt", "Pt", "La", "Pt", "Pt", "Pt", "Si", "Si", "Si", "Si", "Si", "Si", "Si", "Si", "Si", "Si", "Si", "Si", "Si", "Si", "Si", "Si", "Si", "Si", "Si", "Si", "Si", "Si", "Si", "Si", "Si", "Si", "Si", "Si", "Si", "Si", "Si", "Si", "Si", "Si", "Si", "Si", "Si", "Si", "Si", "Si", "Si", "Si", "Si", "Si", "Si", "Si", "Si", "Si", "Si", "Si", "Si", "Si", "Si", "Si", "Si", "Si", "Si", "Si", "Si", "Si", "Si", "Si", "Si", "Si", "Si", "Si", "Si", "Si", "Si", "Si", "Si", "Si", "Si", "Si", "Si", "Si", "Si", "Si", "Si", "Si", "Si", "Si", "Si", "Si", "Pt", "Si", "Si", "Si", "Pt", "Si", "Pt", "Pt", "Pt", "Pt", "Si", "Pt", "Pt", "Pt", "Pt", "Si", "Si", "La", "La", "La", "Pt", "Pt", "Pt", "La", "La", "La", "Pt", "Pt", "Pt", "Pt", "Pt", "Pt", "Pt", "Pt", "Pt", "La", "La", "La", "Pt", "Pt", "Pt", "La", "La", "La", "Pt", "Pt", "Pt", "Pt", "Pt", "Pt", "Pt", "Pt", "Pt"], "cartesian_positions_angstrom": [[-9.643, 2.799, -13.632], [-3.053, 5.076, -13.526], [-6.455, -0.892, -13.356], [-8.329, -3.765, -13.065], [-3.076, -2.027, -13.033], [-5.639, 2.884, -13.012], [-5.107, -4.522, -12.952], [-3.446, 1.1, -12.412], [-6.932, 1.702, -11.287], [-7.828, -4.958, -11.071], [-1.723, -1.536, -11.069], [-4.484, -1.985, -11.035], [-4.324, 4.011, -11.04], [-9.069, 2.658, -10.759], [-2.062, 3.252, -10.7], [-6.602, -3.024, -10.652], [-4.614, 6.388, -10.648], [-1.465, 6.029, -10.286], [-6.504, 3.78, -10.319], [-5.964, -0.221, -10.32], [-1.852, 0.452, -9.762], [-3.973, -0.099, -8.675], [-5.821, -3.331, -8.372], [-1.974, 3.354, -8.304], [-9.505, 3.256, -8.289], [-3.935, 6.652, -8.326], [-5.756, 3.43, -8.148], [-7.399, 0.014, -8.155], [-7.699, 4.497, -7.452], [-3.9, -2.189, -7.505], [-5.563, 1.202, -7.438], [-1.864, 7.719, -7.516], [-7.686, -2.239, -7.456], [-1.852, 1.162, -7.451], [-3.821, 4.488, -7.42], [-7.693, -2.221, -5.104], [-1.923, 7.773, -5.104], [-5.77, 1.11, -5.104], [-7.693, 4.442, -5.104], [-1.923, 1.11, -5.104], [-3.846, 4.442, -5.104], [-3.846, -2.221, -5.104], [-5.77, -1.11, -4.318], [-7.693, 2.221, -4.318], [-3.846, 2.221, -4.318], [-5.77, 5.552, -4.318], [-7.693, -4.442, -4.318], [-1.923, 5.552, -4.318], [-1.923, -1.11, -4.318], [-5.77, -1.11, -1.963], [-7.693, 2.221, -1.963], [-3.846, 2.221, -1.963], [-5.77, 5.552, -1.963], [-7.693, -4.442, -1.963], [-1.923, 5.552, -1.963], [-1.923, -1.11, -1.963], [-3.846, 0.0, -1.178], [-5.77, 3.331, -1.178], [-1.923, 3.331, -1.178], [-3.846, 6.662, -1.178], [-5.77, -3.331, -1.178], [-7.693, 0.0, -1.178], [-1.923, 9.993, -1.178], [-3.846, 0.0, 1.178], [-5.77, 3.331, 1.178], [-1.923, 3.331, 1.178], [-3.846, 6.662, 1.178], [-5.77, -3.331, 1.178], [-7.693, 0.0, 1.178], [-1.923, 9.993, 1.178], [-1.923, 1.11, 1.963], [-3.846, 4.442, 1.963], [-7.693, -2.221, 1.963], [-1.923, 7.773, 1.963], [-3.846, -2.221, 1.963], [-5.77, 1.11, 1.963], [-7.693, 4.442, 1.963], [-1.923, 1.11, 4.318], [-3.846, 4.442, 4.318], [-7.693, -2.221, 4.318], [-1.923, 7.773, 4.318], [-3.846, -2.221, 4.318], [-5.77, 1.11, 4.318], [-7.693, 4.442, 4.318], [-7.693, -4.442, 5.104], [-1.923, 5.552, 5.104], [-5.77, -1.11, 5.104], [-7.693, 2.221, 5.104], [-1.923, -1.11, 5.104], [-3.846, 2.221, 5.104], [-5.77, 5.552, 5.104], [-7.735, -4.448, 7.407], [-5.797, -1.115, 7.424], [-7.655, 2.235, 7.457], [-5.739, 5.446, 7.499], [-3.822, 2.204, 7.444], [-1.932, -1.104, 7.499], [-1.964, 5.438, 7.572], [-5.768, -3.371, 8.049], [-7.75, 0.013, 8.21], [-9.584, 3.358, 8.201], [-3.874, 6.668, 8.281], [-3.894, -0.002, 8.216], [-5.714, 3.209, 8.381], [-1.915, 3.173, 8.438], [-5.321, -0.361, 10.113], [-5.674, -2.879, 10.294], [-7.81, -5.93, 10.446], [-7.548, 0.495, 10.521], [-5.164, 2.29, 10.575], [-4.069, 6.941, 10.638], [-2.088, 2.132, 10.686], [-3.946, 4.579, 11.16], [-1.581, -0.764, 11.589], [-6.058, -4.723, 11.645], [-3.659, 0.492, 11.663], [-7.215, -1.755, 11.708], [-4.015, -2.128, 11.754], [-1.964, 6.552, 11.642], [-8.308, 2.406, 11.756], [-6.241, 3.72, 11.95], [-1.757, 4.134, 11.901], [-6.378, 0.654, 13.46], [-0.587, 1.572, 13.569], [-4.705, 5.991, 13.643], [-3.384, -0.375, 13.888], [-1.217, 4.831, 14.05], [-7.04, 3.878, 14.107], [-3.74, 2.739, 14.014], [-2.03, 8.138, 14.318], [-5.841, -2.64, 14.406], [-1.002, 3.28, 16.255], [-2.961, -2.154, 16.045], [-6.765, 2.209, 16.202], [-7.67, -0.493, 16.102], [-2.015, 0.524, 16.083], [-5.881, 5.009, 16.282], [-2.935, 5.567, 16.081], [-4.834, 0.003, 16.154], [-6.816, -5.634, 16.221], [-5.952, -2.903, 17.758], [-2.031, 8.45, 17.697], [-3.827, 2.696, 17.556], [-4.483, 6.271, 18.249], [-6.355, 0.528, 18.305], [-0.86, 1.483, 18.355], [-1.49, 5.176, 18.682], [-3.415, -0.642, 18.895], [-6.91, 3.816, 18.861], [-4.255, 4.709, 20.438], [-6.238, -1.304, 20.335], [0.106, -0.112, 20.345], [-3.252, 7.38, 20.479], [-4.955, 1.944, 20.245], [-7.091, -3.985, 20.35], [-4.244, -3.301, 20.374], [-8.086, 0.845, 20.299], [-2.282, 2.706, 20.326]]}}], "notes_on_the_results": {"notes": ["in all of its cells the two crystals have mixed, so the interface isn't abrupt: the barrier there is that of the mixed layer found, and not of the contact's own crystal and face, and the interface energy includes the heat of that reaction, as far as this thin cell and short search let it go", "the search could add or remove atoms at the chemical potentials given, as if from a reservoir, and the interface energy includes what that gained; had the two crystals been their only source, with pure elements left over, the same cells would give 0.44 J/m², or less if those elements reacted in turn"]}, "run_times": ["structure search with the learned potential PET-MAD, 3 runs (158 to 218 atoms): 965 to 1,056 s each on 16 vCPUs (AMD EPYC).", "r²SCAN relaxation in our DFT code, 3 runs (158 to 218 atoms): 247 to 648 s each on 16 vCPUs (AMD EPYC, Intel Xeon).", "r²SCAN single point in our DFT code (174 atoms): 1,571 s on 16 vCPUs (AMD EPYC).", "r²SCAN single point in our DFT code (218 atoms): 480 s on 60 vCPUs (Intel Xeon).", "r²SCAN single point in our DFT code (158 atoms): 192 s on 16 vCPUs (AMD EPYC)."]}